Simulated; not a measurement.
{"material": "amorphous La₁O₀.₉₁N₀.₃₉ on GaAs", "family": "amorphous insulators on silicon, germanium and other cubic channels", "design": {"channel": "GaAs", "host": "La", "guest": null, "share": 0.2, "nitrogen": 0.3}, "what": "band alignment of amorphous La₁O₀.₉₁N₀.₃₉ and GaAs(001), as the mean of 10 stacks", "method": "A stack is periodic, with two abrupt interfaces on GaAs(001), and has no native oxide, interlayer, hydrogen or fixed charge. Both of the channel's faces end in Ga. The insulator has just enough extra anions to take the electrons of the faces' cut bonds. The insulator was melted and quenched between the faces by the learned potential PET-MAD, with every mass set to 25 u, under restraints that keep the channel whole, its back bonds free of anions, the anions apart and the film unpolarised. Then r²SCAN relaxed it for up to about eight steps at one k-point, with the channel's inner planes held, and lined up the two sides by the potentials at their atoms. The insulator's edges are medians over 6 cells of the glass alone, which PET-MAD quenched and r²SCAN relaxed. They are from PBE0 with 1/ε∞ of exact exchange, in one snapshot of PET-MAD's zero-point and 300 K vibrations. The channel's edges are HSE06's at r²SCAN's lattice, with the valence edge raised as spin–orbit coupling raises r²SCAN's. The code is our DFT code, but for the channel's lattice and spin–orbit shift and the glass's ε∞, which are VASP's. The optical permittivity is from r²SCAN in VASP.", "check_against_measurements": {"summary": "This method failed its check, against internal photoemission from one group on 12 channels and photoemission from seven groups on silicon. Between channels, a change in the insulator's conduction edge over the channel's valence edge was 0.68 eV off (root mean square), where 0.5 was allowed and predicting no change gives 0.70. A change of insulator was 0.69 eV off for electrons, against 0.64, and 0.87 for holes, against 0.92. Without silica, both were about twice as far off as predicting no change. Against internal photoemission, the conduction edges of insulators other than silica lay 0.5 eV too low on silicon, on average, and 0.5 eV too high on germanium. Barriers for holes were 0.7 eV too high on average, and Al₂O₃'s and HfO₂'s on silicon 0.9 to 2.3 eV too high. Nine of the alloy channels weren't compared, SiGe among them. The channel's gap, which the barrier for electrons subtracts, is unchecked, as are the density, the permittivity and the bonds.", "properties": {}}, "caveats": ["The potential feels no long-range field, and it sets where the ions near the interface end up, and so the interface's dipole. Melting eight pairs again in r²SCAN moved their mean barriers by up to 0.7 eV, and the standard errors leave that out.", "A stack has a gap if r²SCAN gives it over 0.3 eV at its one k-point. The others are averaged in, and the mean is unsound if they are the majority.", "By our own rule, a cell is partly crystallised if its cations' strongest Bragg peak is over half a perfect crystal's. Glassy ones have 0.15 to 0.4 of it, and some lie between.", "The hybrid's gaps of these glasses can miss those of real films by about 2 eV either way. Silica's is 9.9 eV against a measured 8.9 (Afanas'ev and Stesmans, 2000)."], "against_photoemission": "This very pair wasn't compared. In the check's AlLaO₃ on GaAs, the insulator's conduction edge over the channel's valence edge is 0.48 eV above one group's measured value, and the barrier for holes is 0.13 eV below what follows from that group's gap of the insulator. Nitrogen moves the valence edge, and this design may miss by another amount.", "percent_of_stacks_with_a_gap": 70.0, "channel_gap_ev": 1.231, "values": {"electron_barrier_ev": 0.807, "hole_barrier_ev": 0.76, "insulator_gap_ev": 2.798, "density_g_cm3": 5.761, "optical_permittivity": 4.998}, "standard_errors_of_sampling": {"electron_barrier_ev": 0.13, "hole_barrier_ev": 0.086, "insulator_gap_ev": 0.118, "density_g_cm3": 0.041, "optical_permittivity": 0.052}, "standard_deviation_between_stacks_ev": 0.257, "with_the_glass_edges_from": {"r2scan": {"electron_barrier_ev": 0.424, "hole_barrier_ev": 0.265}, "hse06": {"electron_barrier_ev": 0.65, "hole_barrier_ev": 0.719}, "dielectric_dependent_pbe0_at_rest": {"electron_barrier_ev": 0.857, "hole_barrier_ev": 0.888}}, "partly_crystallised_but_counted_with_the_rest": {"stacks": "0 of 10", "cells_of_the_glass": "2 of 6"}, "definitions": "The barrier for holes is the channel's valence edge less the insulator's, and that for electrons is the insulator's conduction edge less the channel's. By our own rule, the glass's valence edge passes over one filled level for every 20 anions, which in oxides usually puts it 0.2 to 0.7 eV under the highest, and with nitrogen can put it further. Its conduction edge passes over up to as many empty levels that are spread over fewer than ten atoms.", "run_times": ["r²SCAN and HSE06 on the channel's crystal in our DFT code (8 atoms): 46 s on 16 vCPUs (Intel Xeon).", "melt, quench and vibrations of the glass with PET-MAD, 6 runs (92 atoms): 809 to 1,671 s each on 4 vCPUs (AMD EPYC, Intel Xeon).", "r²SCAN relaxation of the glass in our DFT code, 6 runs (92 atoms): 412 to 1,314 s each on 16 vCPUs (AMD EPYC).", "levels of the glass in our DFT code, once with HSE06 and twice with dielectric-dependent PBE0, 6 runs (92 atoms): 327 to 481 s each on 16 vCPUs (AMD EPYC).", "melt and quench of the insulator on the channel with PET-MAD, 10 runs (216 atoms): 580 to 2,804 s each on 16 vCPUs (AMD EPYC, Intel Xeon).", "r²SCAN relaxation of the stack in our DFT code, 10 runs (216 atoms): 360 to 957 s each on 16 vCPUs (AMD EPYC, Intel Xeon)."]}